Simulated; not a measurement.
{"formula": "SrPtIn4", "space_group": "Cmcm", "property": "surface energy and work function", "of": {"face": "(0 1 0)", "terminations": ["In, with Sr at 0.98 Å beneath it as cut", "2 In, with In at 1.17 Å beneath it as cut"]}, "method": {"name": "r²SCAN on a slab", "program": "dft", "known_error": "In our r²SCAN tests, work functions were 0.2 eV too low on average and up to 0.7 (37 faces of 16 crystals), and five elements' mean surface energies within 21% of measurement; compounds' are untested."}, "notes": ["The surface stress is rough: in our test on one face of a metal, it went from 0.8 to 1.9 N/m with the mesh and the thickness.", "The cut breaks 17.4 In–In (3.18 to 3.19 Å) and 17.4 Sr–In (3.32 to 3.66 Å) bonds per nm², for the two new faces together.", "The slab's two sides differ, so its energy and stress are their means, and any pair of numbers is in the order of the terminations.", "The slab is bare and stoichiometric. A learned potential (PET-OMat) chose its cut and starting positions, from which r²SCAN relaxed it, with its middle held. A reconstruction may have been missed, and no other thickness was tried.", "The values leave out spin–orbit coupling."], "structure": {"cell": {"a": 4.573, "b": 17.15, "c": 7.533}, "sites": [["Sr", "4c", 0, 0.3747, 0.25], ["Pt", "4c", 0, 0.7247, 0.25], ["In", "4a", 0, 0, 0], ["In", "4c", 0, 0.5681, 0.25], ["In", "8f", 0, 0.1848, 0.05]], "relaxed_in": "r²SCAN", "starting_structure": "a calculated one from the Materials Project", "slab": {"atoms": 24, "thickness_A": 17.2, "surface_cell": {"a": 4.57, "b": 7.53, "gamma": 90.0}}}, "values": {"mean_surface_energy_J_per_m2": 0.8, "work_function_eV": [3.72, 4.08], "mean_tensile_surface_stress_averaged_over_directions_N_per_m": 0.2, "outer_atoms_move_out_from_slab_middle_A": [{"In": -0.04}, {"In": -0.2}]}, "ground_state": {"method": "r²SCAN", "program": "dft", "energy_above_hull_meV_per_atom": 0, "magnetic_order": "none"}, "notes_on_the_results": {"notes": ["Another cut of this face gives 0.79 J/m²."]}, "run_times": {"this_property": ["The learned potential PET-OMat, first guess at the structure, which DFT may not use (12 atoms): 7 s on 4 vCPUs (Intel Xeon).", "The learned potential PET-OMat, screening and relaxations of candidate slabs, 3 runs (at most 112 atoms): from 33 s (1 face) to 5.5 min (14 faces) on 16 vCPUs (AMD EPYC), summing to 6.8 min.", "r²SCAN relaxation in a fixed cell, 4 runs (cell with vacuum, 5 steps): from 50 s (24 atoms, 40 k-points) to 1.9 min (48 atoms, 20 k-points) on 16 vCPUs (AMD EPYC), summing to 5.7 min.", "r²SCAN single point, 8 runs: from 32 s (12 atoms, 768 k-points) to 2.2 min (60 atoms, 32 k-points, cell with vacuum) on 16 vCPUs (AMD EPYC), summing to 12 min.", "Together these used 6.5 vCPU-hours.", "These runs were for 4 cuts of its faces together."]}}